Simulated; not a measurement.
{"formula": "La4Mg3Pd", "space_group": "P4/mmm", "property": "Bader charges", "method": {"name": "r²SCAN, with Bader's analysis of the density", "program": "our DFT code", "known_error": "In our tests on over 100 crystals, our DFT code's and VASP's mean charges of an element differed by 0.01 e in the median, and by about 0.3 e at most, in perchlorates, where our DFT code's match a calculation with all the electrons."}, "notes": ["Sites are numbered by element in the order of the structure's list, and are given only where an element's atoms differ by 0.05 e or more.", "A Bader charge is not an oxidation state: in a salt it's usually smaller, and in an alloy it also counts how the atoms share the space.", "Our own script averages the atoms' charges, and gives any maximum of the density on a bond between two like atoms of a non-metal or metalloid to those atoms.", "Electrons between the atoms, as in an electride, count as an atom's unless the density has a maximum there."], "values": {"mean_charges_e": {"La": 0.84, "Mg": -0.55, "Pd": -1.69}, "charges_of_unlike_sites_e": {"La1": 0.62, "La2": 1.06, "Mg1": -0.59, "Mg2": -0.54}, "mean_basin_volumes_Å3": {"La": 29.8, "Mg": 28.8, "Pd": 31.2}}, "structure": {"cell": {"a": 3.886, "c": 15.681}, "sites": [["La", "2g", 0, 0, 0.1292], ["La", "2g", 0, 0, 0.3945], ["Mg", "1c", 0.5, 0.5, 0], ["Mg", "2h", 0.5, 0.5, 0.2585], ["Pd", "1d", 0.5, 0.5, 0.5]], "relaxed_in": "r²SCAN", "starting_structure": "a calculated one from the Alexandria database"}, "ground_state": {"method": "r²SCAN", "program": "our DFT code", "energy_above_hull_meV_per_atom": 38, "magnetic_order": "none"}, "run_times": {"this_property": ["Our DFT code, r²SCAN single point with Bader charges (8 atoms, 392 k-points): 27 s on 4 vCPUs (AMD EPYC)."]}}